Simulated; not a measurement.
{"formula": "BaTe2O6", "space_group": "Cmcm", "property": "point defect", "of": {"defect": "interstitial H"}, "method": {"name": "HSE06 supercell at one k-point, with the atoms held where r²SCAN left them after a search in PBEsol, and corrected for its size", "program": "VASP 6.6.1, with our DFT code for the band gap and the permittivities, and pydefect 0.10.1 for the correction", "known_error": "This sort of defect wasn't checked systematically, but donors' levels deeper than 0.1 eV were 0.3 eV from measured ones on average, and anion vacancies' 0.5 eV."}, "notes": ["Charges from +1 to −1 were calculated, in a supercell of 72 atoms whose images lie 10.2 Å apart. There, at one mean-value k-point, away from Γ, VASP relaxed eleven defect structures with PBEsol, and then, with r²SCAN, the best at each charge that the defect held. A relaxation stops, often at its first step in the second functional, once it is predicted to gain under 4 meV more in the first or 8 meV in the second, and that gain is counted. One that runs out of steps may have up to 50 meV left. The size correction (after Kumagai and Oba) uses a static permittivity of 10 to 38 by axis.", "VASP then ran HSE06 on three of the defect's structures and on the perfect cell, with the atoms held. Those are the states that were stable in r²SCAN or might become so, and the hybrid hasn't tested any other charge. The valence-band top is the perfect cell's highest level, moved by r²SCAN's step from its k-point to the true top, and the gap of 3.3 eV is HSE06's by our DFT code. These values leave out spin–orbit coupling, which hardly changes the ground state's gap.", "Only its likeliest places were calculated, so a lower one may have been missed. Only the nearest neighbours are listed, so longer bonds may be left out.", "The remaining notes are on the crystal's structure and ground state.", "The gap in r²SCAN is typically 20 to 30% too narrow, by our tests."], "caution": "Some of these results are doubtful; see the notes after them.", "values": {"host_band_gap_eV": 3.33, "stable_charges": null, "transition_levels": [{"charges": "+1/-1", "above_valence_band_eV": null, "below_conduction_band_eV": null}]}, "structure": {"cell": {"a": 5.598, "b": 12.87, "c": 7.363}, "sites": [["Ba", "4c", 0, 0.2796, 0.25], ["Te", "4a", 0, 0, 0], ["Te", "4c", 0, 0.5852, 0.25], ["O", "4c", 0, 0.7272, 0.25], ["O", "4c", 0, 0.953, 0.25], ["O", "16h", 0.2362, 0.1051, 0.0449]], "relaxed_in": "r²SCAN", "starting_structure": "a calculated one from the Materials Project"}, "ground_state": {"method": "r²SCAN", "program": "our DFT code", "energy_above_hull_meV_per_atom": 0, "magnetic_order": "none"}, "notes_on_the_results": {"notes": ["As the Fermi level rises through the gap, the defect's charge seems to go from +1 to −1. (+1/−1) isn't settled: at a charge of 0, the search for a trapped electron found only one that has at most a quarter of its orbital on any one atom, and whose depth this method can't give. Such a carrier can still be a small polaron that one atom shares with its neighbours. By r²SCAN or r²SCAN+rVV10, with the self-interaction taken out, most that we examined had over two thirds of their orbital on seven atoms. Whatever that state's energy, the charges +1 and −1 cross 2.40 eV above the valence-band top and 0.93 eV below the conduction-band bottom, so the donor level is at least that deep. The charge of −1 may not be stable at all, since the state at a charge of 0 may lie lower.", "Counting from the valence-band top, the study from r²SCAN's energies, in the same gap, has (+1/−1) unsettled at 2.43 eV.", "At a charge of +1, it has 1 O at 0.98 Å. At a charge of −1, it has 1 O at 0.99 Å, and 2 O atoms have moved 0.7 to 0.8 Å off their sites.", "In r²SCAN the lowest state at a charge of −1 came from the proton's own structure, and lies 2.07 eV below the best from the other starting structures. From +1 to that state the H stays bonded to O, and one Te–O bond lengthens from 1.95 to 2.68 Å.", "HSE06 often makes so wide a gap too narrow, by a few tenths of an eV or, in the widest, by over 2 eV, so levels may lie further from one edge or both than is given, and one just inside the true gap may be missed."]}, "run_times": {"this_property": ["Our DFT code, r²SCAN single point (18 atoms, 45 k-points): 13 s on 4 vCPUs (AMD EPYC).", "Our DFT code, HSE06 single point with band energies (18 atoms, 45 k-points, bands at 2 k-points): 80 s on 16 vCPUs (AMD EPYC).", "Our DFT code, r²SCAN single point with band energies (18 atoms, 96 k-points, bands at 4 k-points): 17 s on 4 vCPUs (AMD EPYC).", "Our DFT code, r²SCAN DFPT Γ-point phonons, permittivity and Born charges with their ground state (18 atoms, 72 k-points, further k-points of its own for the field's response): 59 s on 16 vCPUs (AMD EPYC).", "pydefect, finite-size charge corrections, 21 runs: 2 to 3 s each on 4 vCPUs, summing to 50 s.", "Its runs, timed or not, include those on the perfect crystal, and the semilocal search for the defect's structures."]}}